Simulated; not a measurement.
{"title": "Selective deposition: H₂ [hydrogen] on what Ru(dmpd)₂ [bis(2,4-dimethylpentadienyl)ruthenium] leaves on AlN(0001), with NH₂ on three in four of the top Al atoms and NH₃ on the rest", "notation": "A star marks what is bound to the surface. dmpd is 2,4-dimethylpentadienyl. Where an atom is called the face's, it may be the fragment's.", "series": [{"series": "Selective deposition: H₂ [hydrogen] on what Ru(dmpd)₂ [bis(2,4-dimethylpentadienyl)ruthenium] leaves on each surface", "what_changes": "the surface"}, {"series": "Selective deposition: H₂ [hydrogen] on what each precursor leaves on AlN(0001), with NH₂ on three in four of the top Al atoms and NH₃ on the rest", "what_changes": "the precursor"}, {"series": "Selective deposition: each co-reactant on what Ru(dmpd)₂ [bis(2,4-dimethylpentadienyl)ruthenium] leaves on AlN(0001), with NH₂ on three in four of the top Al atoms and NH₃ on the rest", "what_changes": "the co-reactant"}], "method": {"slab": "The slab was cut from the bulk crystal, with 4 bilayers, and H on three in four of the back's N atoms, which fills its bands. The lowest 2 bilayers and those H are held. The best arrangements from annealing with the learned potential PET-MAD-S were at most 0.01 eV lower in DFT. It carries the product of the fastest first reaction that was found, N–H* + Ru(dmpd)₂ → N–Ru(dmpd)* + Hdmpd. For this record DFT relaxed all but the 57 held atoms of the slab's 162 (Al₄₈RuC₇H₄₆N₆₀), in a periodic cell of 10.75 by 10.75 Å at 120° (1.00 nm²) that is 30 Å high.", "dft": "Plane-wave PAW DFT, with a cutoff of 510 eV (around which the plane waves fade out), the Γ point alone, Gaussian smearing of 0.01 eV and a dipole correction. Each gas is one molecule in a box, at the same cutoff. Structures were converged on r²SCAN+rVV10's own forces, to 0.03 eV/Å unless a doubt says otherwise, by our optimiser, in which a learned potential only chooses the next point. Each energy is then a single point with a search for lower electronic states, magnetic ones included. The values in HSE06-D3(BJ), optB88-vdW and rev-vdW-DF2 are such single points on r²SCAN+rVV10's structures, and not those methods' own minima or saddles. The values on a finer k-mesh are single points on the same structures. ωB97M-V was run only where r²SCAN+rVV10 gives the slab a gap of over 1.2 eV in all the states concerned.", "search_for_poses": "The bound state is the lowest unreacted one that the searches for reactions met, so only places near the reacting sites were tried.", "search_for_reactions": "The sorts of reaction were chosen by rule, from the molecule's groups and the face's sites. Each was searched with the potential PET-MAD (PET-MAD-S 1.6, learned from r²SCAN without spin), with D3(BJ) added, from many docked starts at a few sites of each kind, by climbing from half-made bonds and by driving them. A second search with a learned potential proposed further paths. DFT followed the likeliest paths of the likeliest sorts, going by their tops and by how firmly their products are held. A product is its own path's, and a lower one may lie at another site. A saddle has a negative curvature in DFT, and was followed down on both sides. No barrier was searched for between the gas, the bound state and a path's own start. A lower path, or another reaction altogether, may exist.", "warnings": "The optimiser's points go through the program's interface for dynamics, which can warn of a trajectory's energy whenever the search jumps to an unrelated structure. A real change of electronic state at a given structure shows against its single point, and is then listed as a doubt.", "states": "All of these are r²SCAN+rVV10's, unless a key names another method. An atom's number is its place in the cell, and a bonded neighbour is any atom within about 1.3 times the sum of the covalent radii, which at a saddle can be a mere contact. Energies count from the surface before the step, with any arriving gas far away. An imaginary wavenumber is from DFT's curvature along a direction that the optimiser's model gave, so its size is a lower limit. A slab's gap and edges are those of the whole thin slab at its k-points, surface states and underside included, so they aren't the material's own. Where a molecule has no bound empty level, its LUMO is a state of its box. The dipole is the whole cell's, and is positive where its positive end is on top. Lists of vibrations hold the other atoms still, and so can give a smaller imaginary one. Positions are those of the molecule and the atoms that hold it, with the vacuum along +z."}, "known_errors": ["This method's transition states missed our check against measurements: r²SCAN+rVV10 put 18 of 19, mostly of small molecules on silicon and metals, lower against the gas than experiments do, and was off by 0.38 eV on average (76% of their mean size, or 3.7 decades in a rate at 250 °C), and rev-vdW-DF2 by 0.30 eV (59%). A second check judged r²SCAN+rVV10's mean errors by pass marks that we fixed beforehand. Its measurements are mostly of small molecules, and its desorptions mostly of weakly bound ones, near 200 K. The 55 free-energy barriers to desorption from metals were 22% off, mostly too high, which passes, but is no better than guessing one value for all (rev-vdW-DF2 was 30% off, mostly too low, and misses). Without Au and Ag r²SCAN+rVV10's error is 32%, which would miss. The 31 on bare oxides and graphite were 18% off, which passes (rev-vdW-DF2 was 29% off, and misses). The 20 prefactors of desorption were 1.5 decades off, mostly too high, which only just passes, but is no better than guessing one value for all. The 16 free-energy barriers to a first reaction on metals were 26% off, mostly too low, which misses (rev-vdW-DF2 was 26% off, mostly too low, and misses). The 14 free-energy barriers to a layer's decomposition on metals were 51% off, mostly too high, which misses, and is no better than guessing one value for all (rev-vdW-DF2 was 50% off, and misses). The worst was four times too high, in a perfect layer that left its fragments no free site, and 3 more layers gave no value. The 10 chances that a precursor reacts at a collision were 4.2 decades off, too high in 8, which misses, and is no better than guessing one value for all (rev-vdW-DF2 was 4.0 decades off, too high in 8, and misses). About half of those references are our estimates from the dose that saturates a face, whereas the calculation is for its best site. The 12 chances that H₂ or CH₄ reacts at a collision with a metal were 1.6 decades off, too high in 12, which passes (rev-vdW-DF2 was 1.0 decades off, too high in 10, and passes). The 43 full layers' densities were 27% off, which misses. On metals the outcome was right for 42 of 43 molecules that react on heating, and 18 of 27 that leave whole, which misses. Another 5 of its slowest cases hadn't ended. No rate was checked for a precursor of Mo, Ru or Hf, on a native oxide, or for any precursor on a layer.", "In r²SCAN+rVV10, 39 bound states moved by 0.02 eV on average (1% of the binding), and by 0.2 eV at most. The tops of 34 fastest reactions moved by 0.11 eV (11% of the barrier): four were lower by 0.1 to 0.5 eV, and three were higher, the worst by 0.8 and 1.2 eV. Once a slower reaction's top fell by 0.5 eV, which made it the fastest. Both searches share their potentials and their rules for sites, so they can miss the same path.", "Outside the rates, energies are electronic ones, extrapolated to no smearing, with no zero-point, thermal or entropy terms and no spin–orbit coupling. They hold for this slab and coverage, and the slab's size wasn't varied for this case.", "The face is one ideal slab, without steps, defects or impurities other than any that its description names, and it carries one such molecule in each cell.", "These are calculated steps on ideal slabs, and no forecast of whether or where a film grows, even where the methods agree. A rule that we built on such steps called 22 of 50 published cases of selective deposition rightly (44%), where always saying “no selectivity” gets 25."], "doubts": ["The fragment is taken as given. By r²SCAN+rVV10 at 250 °C and 10 Pa it forms at 10^-20.4 s⁻¹ for each site. That first reaction has doubts of its own.", "Some of these results are doubtful; see the notes after them."], "binding": {"reference": "The binding counts from another form of the surface, 0.08 eV below the prepared one in r²SCAN+rVV10, which was met in this search, so that the surface's own rearrangement isn't taken for binding. “The surface alone” below is that form, whose levels and dipole can differ from the prepared one's.", "value": {"quantity": "adsorption energy, which is negative where it binds. With its sign turned it's the barrier to desorption, if none lies in the way of adsorption", "eV": {"r²SCAN+rVV10": -0.07, "HSE06-D3(BJ)": -0.08, "optB88-vdW": -0.11, "rev-vdW-DF2": -0.08, "r²SCAN+rVV10 on a finer k-mesh": -0.07}, "agreement": "The slab's 4 methods with dispersion agree on the sign, and span 0.04 eV, about a value near zero."}, "held_by": "no bond or hydrogen bond, going by distances", "shortest_distances_Å": {"its H to the face's H": 2.5}, "states": {"the surface alone": {"bonded_neighbours_Å": {"H121": "N119 1.01", "H133": "N132 1.01"}, "bader_charges_e": {"H121": 0.34, "H133": 0.35}, "gap_eV": {"r²SCAN+rVV10": 1.28, "HSE06-D3(BJ)": 2.03}, "band_edges_from_the_vacuum_eV": {"r²SCAN+rVV10": {"highest_filled": -4.1, "lowest_empty": -2.82}, "HSE06-D3(BJ)": {"highest_filled": -4.88, "lowest_empty": -2.86}}, "dipole_e_Å": -1.12}, "the free molecule": {"bonded_neighbours_Å": {"H163": "H164 0.74", "H164": "H163 0.74"}, "bader_charges_e": {"H163": 0.0, "H164": 0.0}, "homo_lumo_gap_eV": {"r²SCAN+rVV10": 10.91, "HSE06-D3(BJ)": 11.49}}, "the bound molecule": {"bonded_neighbours_Å": {"H121": "N119 1.01", "H133": "N132 1.01", "H163": "H164 0.74", "H164": "H163 0.74"}, "bader_charges_e": {"H121": 0.34, "H133": 0.35, "H163": 0.0, "H164": 0.0, "sum over the atoms from the gas": 0.0}, "gap_eV": {"r²SCAN+rVV10": 1.28, "HSE06-D3(BJ)": 2.03}, "dipole_e_Å": -1.12}}, "vibrations": {"method": "r²SCAN+rVV10, harmonic, with imaginary wavenumbers written as negative", "moving_atoms": "H2", "zero_point_energy_less_the_reactants_eV": 0.03, "wavenumbers_per_cm": [4395, 186, 170, 95, 82, 40]}, "positions_Å": "N119 1.80 6.15 16.95; H121 2.61 6.37 17.51; N132 1.68 9.35 16.95; H133 1.81 8.42 17.35; H163 2.00 7.27 19.91; H164 1.92 8.00 19.81"}, "reactions": [{"sort": "transfer of its hydrogen to the fragment's dmpd", "equation": "Ru(dmpd)* + H₂ → RuH* + Hdmpd", "reacting_bonds": {"where_the_path's_search_began": "at the grafted Ru, with the molecule's hydrogen going straight to the dmpd", "bonds_to_form": ["H164–C151", "Ru144–H163"], "bonds_to_break": ["H163–H164"], "bonds_free_to_break_or_stay": ["Ru144–C145", "Ru144–C146", "Ru144–C148", "Ru144–C149", "Ru144–C151"]}, "outcome": "Two saddles were found on the path.", "doubts": ["Some of these results are doubtful; see the notes after them."], "reference": "Its energies count from another form of the surface, 0.08 eV below the prepared one in r²SCAN+rVV10.", "values": [{"quantity": "barrier, from the bound molecule to the highest saddle", "eV": {"r²SCAN+rVV10": 1.42, "HSE06-D3(BJ)": 1.35, "optB88-vdW": 1.39, "rev-vdW-DF2": 1.45, "r²SCAN+rVV10 on a finer k-mesh": 1.42}, "agreement": "The slab's 4 methods with dispersion span 0.10 eV, or 7% of r²SCAN+rVV10's value."}, {"quantity": "energy of the highest saddle, from the reactants apart", "eV": {"r²SCAN+rVV10": 1.35, "HSE06-D3(BJ)": 1.27, "optB88-vdW": 1.28, "rev-vdW-DF2": 1.37, "r²SCAN+rVV10 on a finer k-mesh": 1.36}, "agreement": "The slab's 4 methods with dispersion agree on the sign, and span 0.10 eV, or 7% of r²SCAN+rVV10's value."}, {"quantity": "reaction energy with all the products on the surface, from the reactants apart", "eV": {"r²SCAN+rVV10": 0.42, "HSE06-D3(BJ)": 0.37, "optB88-vdW": 0.49, "rev-vdW-DF2": 0.5, "r²SCAN+rVV10 on a finer k-mesh": 0.43}, "agreement": "The slab's 4 methods with dispersion agree on the sign, and span 0.13 eV, or 31% of r²SCAN+rVV10's value."}, {"quantity": "reaction energy with the by-product in the gas, from the reactants apart", "eV": {"r²SCAN+rVV10": 3.13, "HSE06-D3(BJ)": 2.7, "optB88-vdW": 3.14, "rev-vdW-DF2": 3.11, "r²SCAN+rVV10 on a finer k-mesh": 3.15}, "agreement": "The slab's 4 methods with dispersion agree on the sign, and span 0.44 eV, or 14% of r²SCAN+rVV10's value."}, {"quantity": "desorption energy of the by-product, which includes the surface's relaxation afterwards, with no barrier searched for", "eV": {"r²SCAN+rVV10": 2.71, "HSE06-D3(BJ)": 2.33, "optB88-vdW": 2.65, "rev-vdW-DF2": 2.61, "r²SCAN+rVV10 on a finer k-mesh": 2.71}, "agreement": "The slab's 4 methods with dispersion agree on the sign, and span 0.38 eV, or 14% of r²SCAN+rVV10's value."}], "notes": ["The search met a form of the surface 0.08 eV below the one that it began from, and energies count from the lower. A state that doesn't share that form may be too high by about as much.", "Where two minima follow each other on the path, the saddle between them wasn't located. They can differ in conformation or in bonding."], "states": [{"state": "the path's start", "is": "a minimum", "energy_eV": 0.02, "lengths_Å": {"H164–C151": 5.19, "Ru144–H163": 5.1, "H163–H164": 0.74, "Ru144–C145": 2.16, "Ru144–C146": 2.13, "Ru144–C148": 2.18, "Ru144–C149": 2.14, "Ru144–C151": 2.15}}, {"state": "saddle 1", "is": "a saddle", "energy_eV": 1.35, "lengths_Å": {"H164–C151": 3.11, "Ru144–H163": 2.86, "H163–H164": 0.75, "Ru144–C145": 3.74, "Ru144–C146": 2.97, "Ru144–C148": 2.15, "Ru144–C149": 2.1, "Ru144–C151": 2.12}, "angles_deg": {"H163–H164–C151": 87, "Ru144–C151–H164": 63, "H164–H163–Ru144": 81, "C145–Ru144–H163": 47, "C146–Ru144–H163": 59, "C148–Ru144–H163": 85, "C149–Ru144–H163": 97, "C151–Ru144–H163": 77}, "imaginary_wavenumber_per_cm": 177, "bonded_neighbours_Å": {"Ru144": "N138 2.07, N129 2.20, N113 2.24, C149 2.10, C151 2.12, C148 2.15", "C145": "H153 1.08, H152 1.08, C146 1.34", "C146": "C145 1.34, C148 1.47, C147 1.51", "C148": "H157 1.09, C149 1.44, C146 1.47, Ru144 2.15", "C149": "C151 1.43, C148 1.44, C150 1.50, Ru144 2.10", "C151": "H161 1.09, H162 1.09, C149 1.43, Ru144 2.12", "H163": "H164 0.75", "H164": "H163 0.75"}, "bader_charges_e": {"Ru144": 0.88, "C145": -0.07, "C146": -0.03, "C148": -0.14, "C149": -0.08, "C151": -0.17, "H163": 0.02, "H164": -0.03}, "gap_eV": {"r²SCAN+rVV10": 0.74, "HSE06-D3(BJ)": 1.55}, "dipole_e_Å": -1.33}, {"state": "intermediate 1", "is": "a minimum", "energy_eV": 0.6, "lengths_Å": {"H164–C151": 2.29, "Ru144–H163": 1.66, "H163–H164": 0.91, "Ru144–C145": 3.95, "Ru144–C146": 3.11, "Ru144–C148": 2.19, "Ru144–C149": 2.13, "Ru144–C151": 2.18}, "other_bonds_since_the_reactants": "Ru144–H164 formed"}, {"state": "intermediate 2", "is": "a minimum", "energy_eV": 0.58, "lengths_Å": {"H164–C151": 2.25, "Ru144–H163": 1.67, "H163–H164": 0.91, "Ru144–C145": 3.93, "Ru144–C146": 3.1, "Ru144–C148": 2.19, "Ru144–C149": 2.13, "Ru144–C151": 2.18}, "other_bonds_since_the_reactants": "Ru144–H164 formed"}, {"state": "saddle 2", "is": "a saddle", "energy_eV": 0.78, "lengths_Å": {"H164–C151": 1.79, "Ru144–H163": 1.59, "H163–H164": 1.59, "Ru144–C145": 4.0, "Ru144–C146": 3.12, "Ru144–C148": 2.18, "Ru144–C149": 2.13, "Ru144–C151": 2.17}, "angles_deg": {"H163–H164–C151": 111, "Ru144–C151–H164": 45, "H164–H163–Ru144": 58, "C145–Ru144–H163": 54, "C146–Ru144–H163": 53, "C148–Ru144–H163": 78, "C149–Ru144–H163": 104, "C151–Ru144–H163": 94}, "imaginary_wavenumber_per_cm": 315, "bonded_neighbours_Å": {"Ru144": "H164 1.55, H163 1.59, C149 2.13, C151 2.17, C148 2.18, N129 2.19, N113 2.26, N138 2.28", "C145": "H153 1.08, H152 1.08, C146 1.34", "C146": "C145 1.34, C148 1.48, C147 1.50", "C148": "H157 1.10, C149 1.42, C146 1.48, Ru144 2.18", "C149": "C148 1.42, C151 1.44, C150 1.50, Ru144 2.13", "C151": "H161 1.08, H162 1.09, C149 1.44, Ru144 2.17", "H163": "Ru144 1.59", "H164": "Ru144 1.55"}, "bader_charges_e": {"Ru144": 0.86, "C145": -0.05, "C146": 0.0, "C148": -0.1, "C149": -0.07, "C151": -0.1, "H163": -0.19, "H164": 0.01}, "gap_eV": {"r²SCAN+rVV10": 1.4, "HSE06-D3(BJ)": 2.19}, "dipole_e_Å": -1.27}, {"state": "the path's end", "is": "a minimum", "energy_eV": 0.42, "lengths_Å": {"H164–C151": 1.2, "Ru144–H163": 1.6, "H163–H164": 2.22, "Ru144–C145": 4.06, "Ru144–C146": 3.13, "Ru144–C148": 2.16, "Ru144–C149": 2.07, "Ru144–C151": 2.28}, "bonded_neighbours_Å": {"Ru144": "H163 1.60, H164 1.77, C149 2.07, C148 2.16, C151 2.28, N113 2.15, N129 2.18, N138 2.31", "C145": "H153 1.08, H152 1.08, C146 1.34", "C146": "C145 1.34, C148 1.48, C147 1.50", "C148": "H157 1.10, C149 1.42, C146 1.48, Ru144 2.16", "C149": "C148 1.42, C151 1.48, C150 1.50, Ru144 2.07", "C151": "H161 1.09, H162 1.09, H164 1.20, C149 1.48, Ru144 2.28", "H163": "Ru144 1.60", "H164": "C151 1.20, Ru144 1.77"}, "bader_charges_e": {"Ru144": 0.88, "C145": -0.06, "C146": 0.01, "C148": -0.09, "C149": -0.08, "C151": -0.03, "H163": -0.26, "H164": -0.03}, "gap_eV": {"r²SCAN+rVV10": 1.25, "HSE06-D3(BJ)": 2.04}, "dipole_e_Å": -1.2, "other_bonds_since_the_reactants": "Ru144–H164 formed"}, {"state": "the surface after the step", "is": "a minimum", "lengths_Å": {"Ru144–H163": 1.63}, "bonded_neighbours_Å": {"Ru144": "H163 1.63, N129 2.03, N113 2.04, N138 2.29", "H163": "Ru144 1.63"}, "bader_charges_e": {"Ru144": 0.68, "H163": -0.36}, "gap_eV": {"r²SCAN+rVV10": 0.48, "HSE06-D3(BJ)": 1.21}, "band_edges_from_the_vacuum_eV": {"r²SCAN+rVV10": {"highest_filled": -3.61, "lowest_empty": -3.12}, "HSE06-D3(BJ)": {"highest_filled": -4.33, "lowest_empty": -3.12}}, "dipole_e_Å": -1.28}, {"state": "the leaving gas", "is": "a molecule of C₇H₁₂", "lengths_Å": {"H164–C151": 1.09}, "bonded_neighbours_Å": {"C145": "H153 1.08, H152 1.08, C146 1.34", "C146": "C145 1.34, C148 1.46, C147 1.50", "C148": "H157 1.09, C149 1.34, C146 1.46", "C149": "C148 1.34, C151 1.50, C150 1.50", "C151": "H161 1.09, H164 1.09, H162 1.10, C149 1.50", "H164": "C151 1.09"}, "bader_charges_e": {"C145": -0.05, "C146": -0.01, "C148": -0.04, "C149": -0.01, "C151": 0.03, "H164": -0.01}, "homo_lumo_gap_eV": {"r²SCAN+rVV10": 4.32, "HSE06-D3(BJ)": 5.13}}], "vibrations_at_its_top": {"method": "r²SCAN+rVV10, harmonic, with imaginary wavenumbers written as negative", "moving_atoms": "C7H13", "zero_point_energy_less_the_reactants_eV": 0.01, "wavenumbers_per_cm": [4314, 3218, 3133, 3126, 3104, 3099, 3062, 3060, 3041, 3017, 3005, 2984, 1651, 1493, 1483, 1480, 1473, 1470, 1456, 1427, 1382, 1374, 1372, 1274, 1228, 1065, 1046, 1032, 1013, 997, 977, 921, 894, 884, 871, 833, 754, 723, 588, 570, 513, 446, 422, 409, 390, 362, 339, 287, 267, 253, 226, 217, 183, 131, 105, 93, 77, 52, 15, -194]}, "positions_Å": {"saddle 1": "N113 6.98 9.14 16.94; N129 4.53 7.67 16.93; N138 7.29 6.22 16.95; Ru144 6.28 7.46 18.25; C145 6.62 8.85 21.71; C146 7.44 8.78 20.65; C147 8.19 10.01 20.19; C148 7.70 7.57 19.86; C149 6.96 6.34 19.89; C150 7.73 5.05 19.82; C151 5.53 6.31 19.86; H152 6.47 9.79 22.24; H153 6.09 7.98 22.07; H154 7.70 10.47 19.33; H155 8.24 10.77 20.98; H156 9.21 9.76 19.90; H157 8.77 7.44 19.64; H158 8.69 5.16 19.30; H159 7.16 4.25 19.34; H160 7.95 4.71 20.84; H161 4.95 7.01 20.45; H162 5.07 5.33 19.79; H163 4.78 9.38 19.75; H164 4.22 9.08 19.36", "the surface after the step": "N113 7.23 9.24 16.93; N129 4.37 7.79 16.92; N138 7.20 6.28 16.92; Ru144 6.08 7.95 18.02; H163 5.40 9.16 18.86"}, "notes_on_the_results": {"doubts": ["At saddle 1 none of the step's own bonds is clearly forming or breaking: each is either well beyond a bond's length or little changed by the unstable mode, in which H163 moves most. So it's either a very loose saddle or that of another motion on the way, such as a group's turning. Values that rest on it are this path's, and a better path may lie lower.", "The single point of the surface after the step has a force of 0.22 eV/Å, where the run that made its structure had 0.02."]}}], "rates": {"about": "Rates are by transition-state theory, from each named method's energies on r²SCAN+rVV10's structures, with a value for each temperature. The spread is the range of the methods' logarithms. rev-vdW-DF2 and optB88-vdW are close kin, so their agreement shows little. Gases are ideal, with their translation, rigid rotation, symmetry number and spin. Calculated vibrations are r²SCAN+rVV10's harmonic ones, of the whole molecule and of the surface's light atoms that it engages. A small imaginary one counts as real, and any under 50 cm⁻¹ is raised to that. Every site is taken to cover 0.2 nm², to match the calculated one, to ignore its neighbours and to trap each molecule that strikes it while it's empty. Desorption follows from that by detailed balance. “At once” marks a constant over kT/h, about 10¹³ s⁻¹, where this theory fails and no spread is given. A reaction's rate is how fast an unreacted site is converted for good, if that were its only reaction. A product can fall back until its by-product leaves, or until a further step uses it up, which is assumed to take a second. Only the time that a site spends unreacted is counted, so a rate can exceed that step's. The rate includes the wait for a molecule, so it can't exceed the collisions, and methods that all reach that limit may still differ on the barrier. Tunnelling, other conformers and a weakly bound molecule's free gliding are left out, so the spread isn't the whole error. These are single steps on an ideal face, and not rates of growth.", "celsius": [150, 250, 350, 450], "gas_pressure_Pa": 10, "log10_collisions_with_a_site_per_second": [5.3, 5.2, 5.2, 5.1], "the_whole_molecule": {"vibrations": "calculated", "entropy_of_adsorption_J_per_mol_K_at_250_C_and_1_bar": -53, "desorption": {"log10_prefactor_per_second_at_250_C": 11.8, "arrhenius_activation_energy_eV_at_250_C": {"optB88-vdW": 0.02}, "log10_rate_constant_per_second": {"r²SCAN+rVV10": [12.0, 12.0, 11.9, 11.9], "rev-vdW-DF2": [11.9, 11.9, 11.8, 11.8], "optB88-vdW": [11.5, 11.6, 11.6, 11.6], "HSE06-D3(BJ)": [11.8, 11.8, 11.8, 11.8], "spread": [0.5, 0.4, 0.3, 0.3]}}, "log10_share_of_sites_taken_if_it_did_not_react": {"r²SCAN+rVV10": [-6.8, -6.8, -6.8, -6.7], "rev-vdW-DF2": [-6.6, -6.7, -6.7, -6.7], "optB88-vdW": [-6.3, -6.4, -6.4, -6.5], "HSE06-D3(BJ)": [-6.6, -6.6, -6.6, -6.6], "spread": [0.5, 0.4, 0.4, 0.2]}}, "reactions": [{"equation": "Ru(dmpd)* + H₂ → RuH* + Hdmpd", "note": "By r²SCAN+rVV10 at 150 °C its product mostly falls back, so its rate rests on the assumed further step, and would be higher if that is quicker.", "vibrations": "calculated", "over_its_transition_state_from_the_bound_molecule": {"log10_prefactor_per_second_at_250_C": 12.5, "arrhenius_activation_energy_eV_at_250_C": {"r²SCAN+rVV10": 1.41, "rev-vdW-DF2": 1.44, "optB88-vdW": 1.37, "HSE06-D3(BJ)": 1.34}, "log10_rate_constant_per_second": {"r²SCAN+rVV10": [-4.2, -1.0, 1.2, 2.7], "rev-vdW-DF2": [-4.6, -1.4, 0.9, 2.5], "optB88-vdW": [-3.8, -0.7, 1.4, 2.9], "HSE06-D3(BJ)": [-3.5, -0.4, 1.7, 3.2], "spread": [1.1, 1.0, 0.8, 0.7]}}, "log10_reverse_rate_constant_per_second": {"r²SCAN+rVV10": [5.1, 7.0, 8.4, 9.4], "rev-vdW-DF2": [5.7, 7.5, 8.8, 9.8], "optB88-vdW": [6.7, 8.4, 9.5, 10.4], "HSE06-D3(BJ)": [5.3, 7.2, 8.6, 9.5], "spread": [1.6, 1.4, 1.1, 1.0]}, "desorption_of_its_by_product": {"log10_prefactor_per_second_at_250_C": 19.4, "arrhenius_activation_energy_eV_at_250_C": {"r²SCAN+rVV10": 2.65, "rev-vdW-DF2": 2.55, "optB88-vdW": 2.59, "HSE06-D3(BJ)": 2.27}, "log10_rate_constant_per_second": {"r²SCAN+rVV10": [-12.2, -6.2, -2.1, 0.9], "rev-vdW-DF2": [-11.0, -5.2, -1.3, 1.6], "optB88-vdW": [-11.5, -5.6, -1.6, 1.2], "HSE06-D3(BJ)": [-7.7, -2.5, 1.0, 3.5], "spread": [4.5, 3.7, 3.1, 2.6]}}, "log10_rate_of_first_reaching_its_product_per_site_per_second": {"r²SCAN+rVV10": [-11.0, -7.8, -5.6, -4.0], "rev-vdW-DF2": [-11.2, -8.0, -5.8, -4.2], "optB88-vdW": [-10.1, -7.1, -5.0, -3.5], "HSE06-D3(BJ)": [-10.1, -7.1, -5.0, -3.5], "spread": [1.1, 0.9, 0.8, 0.7]}, "log10_rate_per_site_per_second": {"r²SCAN+rVV10": [-16.1, -14.8, -14.0, -12.5], "rev-vdW-DF2": [-17.0, -15.6, -14.6, -12.4], "optB88-vdW": [-16.8, -15.5, -14.5, -12.6], "HSE06-D3(BJ)": [-15.4, -14.3, -12.5, -9.5], "spread": [1.6, 1.3, 2.1, 3.1]}}]}, "notes_on_the_results": {"doubts": ["The slab is undoped, so the field of the crystal's spontaneous polarisation isn't screened by carriers. Its lowest empty level lies at its back, which narrows its gap and can take an adsorbate's electron."]}, "run_times": ["r²SCAN+rVV10 relaxation, with the learned potential PET-MAD choosing the steps, 6 runs (145 to 164 atoms): 65 to 148 s each on 16 vCPUs (AMD EPYC, Intel Xeon).", "r²SCAN+rVV10 single point, with a search for lower electronic states, 13 runs (145 to 164 atoms): 72 to 929 s each on 16 vCPUs (AMD EPYC, Intel Xeon).", "r²SCAN+rVV10 relaxation of a molecule in the DFT code, with the learned potential PET-MAD choosing the steps, 2 runs (2 to 19 atoms): 15 to 94 s each on 8 vCPUs (AMD EPYC, Intel Xeon).", "r²SCAN+rVV10 single point of a molecule in the DFT code, with a search for lower electronic states, 4 runs (2 to 19 atoms): 15 to 156 s each on 8 vCPUs (AMD EPYC, Intel Xeon).", "search for the step's paths with the learned potential PET-MAD and D3(BJ) (164 atoms): 8,960 s on 16 vCPUs (Intel Xeon).", "first guesses at the step's saddles with the learned potential PET-MAD and D3(BJ) (164 atoms): 625 s on 16 vCPUs (Intel Xeon).", "searches for saddles and their ends with a learned potential, and not DFT, 3 runs (164 atoms): 10 to 761 s each on one shared H100.", "turning groups about their bonds, with no energies: 3 s on 4 vCPUs (Intel Xeon).", "checks of the proposed structures with the learned potential PET-MAD and D3(BJ) (164 atoms): 521 s on 8 vCPUs (Intel Xeon).", "r²SCAN+rVV10 search for saddles and their ends in the DFT code, with the learned potential PET-MAD choosing the steps (164 atoms): 1,068 s on 32 vCPUs (Intel Xeon).", "r²SCAN+rVV10 search for saddles and their ends in the DFT code, with the learned potential PET-MAD choosing the steps, 2 runs (164 atoms): 657 to 3,777 s each on 16 vCPUs (AMD EPYC, Intel Xeon).", "anneals by molecular dynamics, and relaxations with a learned potential, and not DFT (145 atoms): 61 s on one shared H100.", "rev-vdW-DF2 single point of a molecule in the DFT code, with a search for lower electronic states, 2 runs (2 to 19 atoms): 9 to 82 s each on 8 vCPUs (AMD EPYC, Intel Xeon).", "optB88-vdW single point of a molecule in the DFT code, with a search for lower electronic states, 2 runs (2 to 19 atoms): 10 to 29 s each on 8 vCPUs (AMD EPYC, Intel Xeon).", "HSE06-D3(BJ) single point of a molecule in the DFT code, with a search for lower electronic states, 2 runs (2 to 19 atoms): 16 to 125 s each on 8 vCPUs (Intel Xeon).", "rev-vdW-DF2 single point, with a search for lower electronic states (162 atoms): 80 s on 16 vCPUs (Intel Xeon).", "optB88-vdW single point, with a search for lower electronic states (162 atoms): 174 s on 16 vCPUs (Intel Xeon).", "HSE06-D3(BJ) single point, with a search for lower electronic states (162 atoms): 407 s on 16 vCPUs (Intel Xeon).", "rev-vdW-DF2 single points on 5 structures in the DFT code, with a search for lower electronic states (164 atoms): 690 s on 16 vCPUs (Intel Xeon).", "optB88-vdW single points on 5 structures in the DFT code, with a search for lower electronic states (164 atoms): 382 s on 16 vCPUs (Intel Xeon).", "HSE06-D3(BJ) single points on 5 structures in the DFT code, with a search for lower electronic states (164 atoms): 4,213 s on 16 vCPUs (Intel Xeon).", "r²SCAN+rVV10 single points on 5 structures in the DFT code, with a search for lower electronic states (164 atoms): 1,931 s on 16 vCPUs (AMD EPYC).", "r²SCAN+rVV10 force constants by finite differences in the DFT code, 8 runs (145 to 164 atoms): 100 to 2,422 s each on 16 vCPUs (AMD EPYC, Intel Xeon).", "r²SCAN+rVV10 force constants by finite differences in the DFT code, 2 runs (2 to 19 atoms): 29 to 1,494 s each on 8 vCPUs (AMD EPYC, Intel Xeon)."]}